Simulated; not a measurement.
{"series": "A molecule breaks one of a surface atom's bonds (the etchant: H₂O; the proton's relay: none; the surface: Si₀.₅Ge₀.₅(100)-(2×1), with one H on each dimer atom; the site: 4; the bond: to *Ge (a back bond); the atom's bonds to the solid: 3)", "what_changes": "the atom's end groups", "about": "These values are gathered from the members' own records, and the series may have further members that aren't given here. A pair of members is compared in the methods that have both. The methods disagree on it if two put it in opposite orders, each by more than any stated margin, and it's otherwise too close to tell if one is within that margin. Signs are counted likewise. A percentage is null where the mean size is within the margin. Agreement between methods doesn't show that they're right.", "quantities": [{"quantity": "the barrier from the lowest earlier minimum on the surface to the saddle, in eV", "methods_and_checks": ["Plane-wave PAW DFT on slabs in VASP 6.6.1, with no zero-point terms. A learned potential proposed the structures, r²SCAN+rVV10 converged them, and any other method is a single point on those. Where 17 saddles from the same search were set against experiments, mostly for small molecules on silicon and metals, r²SCAN+rVV10's energy from the gas was off by 0.38 eV on average (70% of their mean size), and too low in 16. Against seven measured activation energies of eliminations from silanes, halodisilanes and germanes in the gas, r²SCAN+rVV10 with zero-point terms was off by 0.18 eV on average (8%), and missed our mark on the changes between like reactions (0.28 eV off, or about 100% of their mean size). On those molecules ωB97M-V (7%) and CCSD(T) (5%) met our marks. The highest step of one atom's removal didn't predict the measured activation energies of eight whole etches of Si and SiO₂, and missed our mark. Three of those, all by halogens or their atoms, had a stage for which no path to a stable product was found, and the other five were off by 0.8 eV on average (about 80%). These checks, and any counts of repeated searches, are from calculations in our DFT code, another code. The quickest 26 of 28 steps that were searched afresh in both codes had the same sort of outcome, though in one a search found only a part of the path. Their r²SCAN+rVV10 barriers and other energies differed by a mean 0.018 eV (under 2%), and by at most 0.05 eV but for two reaction energies (0.13 and 0.28 eV), whose searches probably found different products. The other 2 weren't compared. RPBE has no dispersion term, so can put a state that dispersion binds, as it does a large adsorbed molecule, far too high. The methods' agreement is therefore also counted without it. A value “on a cluster” is a hybrid's on the slab, corrected to the named method on a cluster that is cut from it, and so isn't independent of that hybrid's."], "agreement": {"margin": 0.03, "all methods but RPBE and ωB97M-V on a cluster": {"on_each_pair's_order": {"agree": 0, "disagree": 0, "too_close_to_tell": 1}}, "all methods": {"on_each_pair's_order": {"agree": 0, "disagree": 0, "too_close_to_tell": 1}}, "HSE06-D3(BJ) against r²SCAN+rVV10": {"on_each_pair's_order": {"agree": 0, "disagree": 0, "too_close_to_tell": 1}, "mean_difference": 0.07, "mean_absolute_difference_as_percent_of_the_mean_size": 5.0}, "rev-vdW-DF2 against r²SCAN+rVV10": {"on_each_pair's_order": {"agree": 0, "disagree": 0, "too_close_to_tell": 1}, "mean_difference": -0.07, "mean_absolute_difference_as_percent_of_the_mean_size": 5.0}, "RPBE against r²SCAN+rVV10": {"on_each_pair's_order": {"agree": 0, "disagree": 0, "too_close_to_tell": 1}, "mean_difference": 0.07, "mean_absolute_difference_as_percent_of_the_mean_size": 5.0}, "ωB97M-V on a cluster against r²SCAN+rVV10": {"on_each_pair's_order": {"agree": 0, "disagree": 0, "too_close_to_tell": 1}, "mean_difference": 0.1, "mean_absolute_difference_as_percent_of_the_mean_size": 7.1}}}, {"quantity": "the largest rise on the whole way from the reactants to the products, any desorption included, in eV", "methods_and_checks": ["Plane-wave PAW DFT on slabs in VASP 6.6.1, with no zero-point terms. A learned potential proposed the structures, r²SCAN+rVV10 converged them, and any other method is a single point on those. Where 17 saddles from the same search were set against experiments, mostly for small molecules on silicon and metals, r²SCAN+rVV10's energy from the gas was off by 0.38 eV on average (70% of their mean size), and too low in 16. Against seven measured activation energies of eliminations from silanes, halodisilanes and germanes in the gas, r²SCAN+rVV10 with zero-point terms was off by 0.18 eV on average (8%), and missed our mark on the changes between like reactions (0.28 eV off, or about 100% of their mean size). On those molecules ωB97M-V (7%) and CCSD(T) (5%) met our marks. The highest step of one atom's removal didn't predict the measured activation energies of eight whole etches of Si and SiO₂, and missed our mark. Three of those, all by halogens or their atoms, had a stage for which no path to a stable product was found, and the other five were off by 0.8 eV on average (about 80%). These checks, and any counts of repeated searches, are from calculations in our DFT code, another code. The quickest 26 of 28 steps that were searched afresh in both codes had the same sort of outcome, though in one a search found only a part of the path. Their r²SCAN+rVV10 barriers and other energies differed by a mean 0.018 eV (under 2%), and by at most 0.05 eV but for two reaction energies (0.13 and 0.28 eV), whose searches probably found different products. The other 2 weren't compared. RPBE has no dispersion term, so can put a state that dispersion binds, as it does a large adsorbed molecule, far too high. The methods' agreement is therefore also counted without it. A value “on a cluster” is a hybrid's on the slab, corrected to the named method on a cluster that is cut from it, and so isn't independent of that hybrid's."], "agreement": {"margin": 0.03, "all methods but RPBE and ωB97M-V on a cluster": {"on_each_pair's_order": {"agree": 0, "disagree": 0, "too_close_to_tell": 1}}, "all methods": {"on_each_pair's_order": {"agree": 0, "disagree": 0, "too_close_to_tell": 1}}, "HSE06-D3(BJ) against r²SCAN+rVV10": {"on_each_pair's_order": {"agree": 0, "disagree": 0, "too_close_to_tell": 1}, "mean_difference": 0.07, "mean_absolute_difference_as_percent_of_the_mean_size": 5.0}, "rev-vdW-DF2 against r²SCAN+rVV10": {"on_each_pair's_order": {"agree": 0, "disagree": 0, "too_close_to_tell": 1}, "mean_difference": -0.07, "mean_absolute_difference_as_percent_of_the_mean_size": 5.0}, "RPBE against r²SCAN+rVV10": {"on_each_pair's_order": {"agree": 0, "disagree": 0, "too_close_to_tell": 1}, "mean_difference": 0.13, "mean_absolute_difference_as_percent_of_the_mean_size": 9.3}, "ωB97M-V on a cluster against r²SCAN+rVV10": {"on_each_pair's_order": {"agree": 0, "disagree": 0, "too_close_to_tell": 1}, "mean_difference": 0.1, "mean_absolute_difference_as_percent_of_the_mean_size": 7.1}}}, {"quantity": "the saddle's energy from the gas, in eV", "methods_and_checks": ["Plane-wave PAW DFT on slabs in VASP 6.6.1, with no zero-point terms. A learned potential proposed the structures, r²SCAN+rVV10 converged them, and any other method is a single point on those. Where 17 saddles from the same search were set against experiments, mostly for small molecules on silicon and metals, r²SCAN+rVV10's energy from the gas was off by 0.38 eV on average (70% of their mean size), and too low in 16. Against seven measured activation energies of eliminations from silanes, halodisilanes and germanes in the gas, r²SCAN+rVV10 with zero-point terms was off by 0.18 eV on average (8%), and missed our mark on the changes between like reactions (0.28 eV off, or about 100% of their mean size). On those molecules ωB97M-V (7%) and CCSD(T) (5%) met our marks. The highest step of one atom's removal didn't predict the measured activation energies of eight whole etches of Si and SiO₂, and missed our mark. Three of those, all by halogens or their atoms, had a stage for which no path to a stable product was found, and the other five were off by 0.8 eV on average (about 80%). These checks, and any counts of repeated searches, are from calculations in our DFT code, another code. The quickest 26 of 28 steps that were searched afresh in both codes had the same sort of outcome, though in one a search found only a part of the path. Their r²SCAN+rVV10 barriers and other energies differed by a mean 0.018 eV (under 2%), and by at most 0.05 eV but for two reaction energies (0.13 and 0.28 eV), whose searches probably found different products. The other 2 weren't compared. RPBE has no dispersion term, so can put a state that dispersion binds, as it does a large adsorbed molecule, far too high. The methods' agreement is therefore also counted without it. A value “on a cluster” is a hybrid's on the slab, corrected to the named method on a cluster that is cut from it, and so isn't independent of that hybrid's."], "agreement": {"margin": 0.03, "all methods but RPBE and ωB97M-V on a cluster": {"on_each_pair's_order": {"agree": 1, "disagree": 0}}, "all methods": {"on_each_pair's_order": {"agree": 1, "disagree": 0}}, "HSE06-D3(BJ) against r²SCAN+rVV10": {"on_each_pair's_order": {"agree": 1, "disagree": 0}, "mean_difference": 0.1, "mean_absolute_difference_as_percent_of_the_mean_size": 9.9}, "rev-vdW-DF2 against r²SCAN+rVV10": {"on_each_pair's_order": {"agree": 1, "disagree": 0}, "mean_difference": -0.03, "mean_absolute_difference_as_percent_of_the_mean_size": 3.0}, "RPBE against r²SCAN+rVV10": {"on_each_pair's_order": {"agree": 1, "disagree": 0}, "mean_difference": 0.44, "mean_absolute_difference_as_percent_of_the_mean_size": 43.3}, "ωB97M-V on a cluster against r²SCAN+rVV10": {"on_each_pair's_order": {"agree": 1, "disagree": 0}, "mean_difference": 0.13, "mean_absolute_difference_as_percent_of_the_mean_size": 12.8}}}, {"quantity": "the adsorption energy, in eV", "methods_and_checks": ["Plane-wave PAW DFT on slabs in VASP 6.6.1, with no zero-point terms. A learned potential proposed the structures, r²SCAN+rVV10 converged them, and any other method is a single point on those. Where 17 saddles from the same search were set against experiments, mostly for small molecules on silicon and metals, r²SCAN+rVV10's energy from the gas was off by 0.38 eV on average (70% of their mean size), and too low in 16. Against seven measured activation energies of eliminations from silanes, halodisilanes and germanes in the gas, r²SCAN+rVV10 with zero-point terms was off by 0.18 eV on average (8%), and missed our mark on the changes between like reactions (0.28 eV off, or about 100% of their mean size). On those molecules ωB97M-V (7%) and CCSD(T) (5%) met our marks. The highest step of one atom's removal didn't predict the measured activation energies of eight whole etches of Si and SiO₂, and missed our mark. Three of those, all by halogens or their atoms, had a stage for which no path to a stable product was found, and the other five were off by 0.8 eV on average (about 80%). These checks, and any counts of repeated searches, are from calculations in our DFT code, another code. The quickest 26 of 28 steps that were searched afresh in both codes had the same sort of outcome, though in one a search found only a part of the path. Their r²SCAN+rVV10 barriers and other energies differed by a mean 0.018 eV (under 2%), and by at most 0.05 eV but for two reaction energies (0.13 and 0.28 eV), whose searches probably found different products. The other 2 weren't compared. RPBE has no dispersion term, so can put a state that dispersion binds, as it does a large adsorbed molecule, far too high. The methods' agreement is therefore also counted without it. A value “on a cluster” is a hybrid's on the slab, corrected to the named method on a cluster that is cut from it, and so isn't independent of that hybrid's."], "agreement": {"margin": 0.03, "all methods but RPBE and ωB97M-V on a cluster": {"on_each_pair's_order": {"agree": 1, "disagree": 0}}, "all methods": {"on_each_pair's_order": {"agree": 1, "disagree": 0}}, "HSE06-D3(BJ) against r²SCAN+rVV10": {"on_each_pair's_order": {"agree": 1, "disagree": 0}, "mean_difference": 0.035, "mean_absolute_difference_as_percent_of_the_mean_size": 8.9}, "rev-vdW-DF2 against r²SCAN+rVV10": {"on_each_pair's_order": {"agree": 1, "disagree": 0}, "mean_difference": 0.045, "mean_absolute_difference_as_percent_of_the_mean_size": 11.4}, "RPBE against r²SCAN+rVV10": {"on_each_pair's_order": {"agree": 1, "disagree": 0}, "mean_difference": 0.375, "mean_absolute_difference_as_percent_of_the_mean_size": 94.9}, "ωB97M-V on a cluster against r²SCAN+rVV10": {"on_each_pair's_order": {"agree": 1, "disagree": 0}, "mean_difference": 0.035, "mean_absolute_difference_as_percent_of_the_mean_size": 8.9}}}, {"quantity": "the reaction energy, in eV"}]}